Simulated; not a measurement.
{"formula": "Ca5Zr3F22", "space_group": "P2_12_12", "property": "second-order optical susceptibility", "method": {"name": "r²SCAN perturbation theory to third order, for the electrons at low frequency with the ions held", "program": "The DFT code, with our own scripts for the figures over directions", "known_error": "In our tests on 17 crystals with gaps over 1.5 eV in r²SCAN, a main entry was typically 15% from the one measured with infrared light and at worst 3 times it, in NaNO₂, and small entries were far rougher."}, "notes": ["The response has local fields but no excitons, and keeps r²SCAN's own gap, which is about 6.2 eV on its k-mesh, though a mesh can miss the band edges.", "d is half of χ⁽²⁾, in Voigt's notation with x, y and z along a, b and c. Symmetry, and Kleinman's at low frequency, gives the entries that aren't listed, and all change sign in the inverted crystal.", "A powder's d is Kurtz and Perry's root mean square over orientations, which ignores phase matching. The largest d is a size, without its sign.", "Miller's ratio is the powder's d over the cube of the mean linear susceptibility.", "The remaining notes are on the crystal's structure and ground state.", "The gap of a halide in r²SCAN is typically 25 to 35% too narrow, by our tests."], "structure": {"cell": {"a": 7.387, "b": 9.993, "c": 9.893}, "sites": [["Ca", "2a", 0, 0, 0.0183], ["Ca", "2a", 0, 0, 0.4621], ["Ca", "2b", 0, 0.5, 0.9409], ["Ca", "4c", 0.2366, 0.2885, 0.2475], ["Zr", "2b", 0, 0.5, 0.5392], ["Zr", "4c", 0.2475, 0.2123, 0.7772], ["F", "4c", 0.0037, 0.1971, 0.8788], ["F", "4c", 0.0167, 0.6552, 0.1204], ["F", "4c", 0.0574, 0.8506, 0.2904], ["F", "4c", 0.0647, 0.1528, 0.6291], ["F", "4c", 0.0818, 0.6165, 0.3709], ["F", "4c", 0.0887, 0.3905, 0.7139], ["F", "4c", 0.2166, 0.0093, 0.8296], ["F", "4c", 0.2215, 0.6111, 0.605], ["F", "4c", 0.2254, 0.3939, 0.4684], ["F", "4c", 0.2385, 0.1127, 0.1053], ["F", "4c", 0.2409, 0.8515, 0.0671]], "relaxed_in": "r²SCAN", "starting_structure": "a measured one from the Crystallography Open Database"}, "values": {"powder_d_pm_per_V": 0.01, "largest_d_with_pump_and_harmonic_polarised_alike_pm_per_V": 0.01, "light_polarised_for_that_d": "at θ = 55° from z and φ = 45° from x", "d_pm_per_V": {"d14": 0.01}, "refractive_indices_for_light_polarised": {"along a": 1.589, "along b": 1.567, "along c": 1.557}, "miller_ratio_pm_per_V": 0.002}, "ground_state": {"method": "r²SCAN", "program": "dft", "energy_above_hull_meV_per_atom": 0, "magnetic_order": "none"}, "run_times": {"this_property": ["r²SCAN DFPT Raman tensors and χ⁽²⁾ with their ground state (60 atoms, 12 k-points, further k-points of its own for the field's response): 3.8 min on 16 vCPUs (Intel Xeon)."]}}